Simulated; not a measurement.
{"formula": "MgTiMo(PO4)3", "space_group": "R3c", "property": "band gap", "method": {"name": "HSE06, without phonons or spin–orbit coupling", "program": "dft", "known_error": "In our one test on a magnet of a 4d or 5d metal HSE06's gap was about 2 eV wider than the measured one, and in 44 magnetic insulators of 3d metals it missed by 0.7 eV on average."}, "notes": ["An atomic sphere holds only a third to three quarters of a 4d or 5d ion's spin.", "Coordinates of k are in the reciprocal axes of the conventional cell.", "The remaining notes are on the crystal's structure and ground state.", "The gap in r²SCAN+U may be too narrow, but a U on Mo or W can also open a gap in a crystal that is really a metal.", "r²SCAN+U can choose the wrong magnetic order, or give one to a crystal that really has none."], "caution": "Some of these results are doubtful; see the notes after them.", "values": {"band_gap_eV": 1.4, "gap_type": "direct", "valence_top_at": "zone-boundary point k = (0, 0.5, 1)", "conduction_bottom_at": "zone-boundary point k = (0, 0.5, 1)", "least_direct_gap_eV": 1.4, "sizes_of_the_largest_moments_within_atomic_spheres_μB": {"Mo": 1.64}}, "structure": {"cell": {"a": 8.663, "c": 20.751}, "sites": [["Mg", "6a", 0, 0, -0.0015], ["Ti", "6a", 0, 0, 0.1441], ["Mo", "6a", 0, 0, 0.3573], ["P", "18b", 0.0084, 0.3013, 0.2489], ["O", "18b", 0.0111, 0.1877, 0.9246], ["O", "18b", 0.0246, 0.2152, 0.3088], ["O", "18b", 0.1434, 0.4782, 0.8555], ["O", "18b", 0.1736, 0.4886, 0.2389]], "relaxed_in": "r²SCAN+U (U = 1.4 eV on Ti and 2.7 eV on Mo)", "starting_structure": "a calculated one from the Materials Project"}, "ground_state": {"method": "r²SCAN+U", "program": "dft", "energy_above_hull_meV_per_atom": 34, "band_gap_eV": 1.26, "magnetic_order": "ferromagnetic", "kind_of_order_is_decided_in_this_method": false}, "notes_on_the_results": {"notes": ["Both edges belong to the majority spin.", "HSE06 can hold up moments and open a false gap in a compound of a 4d or 5d metal that is really a metal, as many ruthenates and molybdates are.", "The remaining notes are on the crystal's structure and ground state.", "The magnetic order is undecided, since the lowest states are too close to rank with confidence.", "The gap depends on the order: in r²SCAN+U and on the same k-points, another state, with opposed spins and no net moment, has a gap that is 0.17 eV wider."]}, "run_times": {"this_property": ["HSE06 single point with band energies (36 atoms, 16 k-points, bands at 2 k-points, spin-polarised): 1.7 min on 16 vCPUs (Intel Xeon).", "PBEsol+U single point (36 atoms, 9 k-points, spin-polarised): 21 s on 4 vCPUs (Intel Xeon 6975P-C).", "HSE06 single point (36 atoms, 16 k-points, spin-polarised): 2.2 min on 16 vCPUs (AMD EPYC).", "Together these used 64 vCPU-minutes."]}}